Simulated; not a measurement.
{"film": "fluorosilicate glass (SiOF) with 7% F", "gas": "HBr", "bond": "Si–F", "reaction": "Si–F + HBr → Si–Br + HF", "method": "Plane-wave PAW DFT in VASP 6.6.1, at Γ, in fixed periodic cells with one molecule and no spin. The learned potential PET-MAD, with D3(BJ), proposed paths from each bond's roomiest sides, chose the bonds that DFT repeats, and chose the optimiser's steps. r²SCAN+rVV10 converged every minimum and saddle on its own forces at 400 eV, and relaxed down both sides of each saddle. Vibrations, and the energies that an outcome or a doubt quotes, are also at those settings. The other energies are single points at those structures, at 600 eV and with harder PAW datasets for most non-metals, in r²SCAN+rVV10, r²SCAN, rev-vdW-DF2 and PBE0-D3(BJ), of which the last three may prefer other structures. The top and the products were also tried as a triplet and with opposed spins, in r²SCAN+rVV10.", "cells": "The film is modelled by 5 periodic cells, with no surface, which were chosen from 12 for a low energy and a wide gap. Each was built from chosen groups, with no dangling bond, by Wooten, Winer and Weaire's bond switching on our own rough springs, at a chosen 2.1 g/cm³, so its chemistry is assumed, and a deposited film has more defects. The learned potential PET-MAD-S 1.6 then relaxed each, with or without a brief anneal, and kept whichever of 50 or more local disturbances lowered it, and r²SCAN+rVV10 relaxed it to zero stress. This record uses 5 of them, with their atoms relaxed again in VASP.", "atoms_in_a_cell": {"Si": 36, "F": 8, "O": 68}, "check_against_measurements": "These reactions missed our check against the literature, which is thin, and covers only H₂O and H₂ at Si–O, Ge–O, Si–Si and Si–N. With zero-point energies, r²SCAN+rVV10's lowest energies of reaction were 0.5 to 1.6 eV under four measured enthalpies, in silica, a sodium silicate and amorphous silicon, with one sign right. That mean error of 1.1 eV, or 530% of their size, misses both our first mark of 35% and the looser 0.3 eV that replaced it. Looking afterwards, we found each measured value between our lowest and typical ones, so these quickly made cells' most strained bonds are probably weaker than those that such measurements see. Only two of three measured orders were right, as H₂ came out harder to free from silicon than from its nitride. Two barriers met their mark of 25% on average, which says little: H₂'s release from silicon was 36% too high, and SiO₂'s typical barrier for H₂O matched a value that a model only extrapolates from the growth of cracks.", "known_errors": "In 14 such reactions of small molecules, all four functionals put the top too low against CCSD(T), by 0.16 to 0.23 eV on average (12 to 18%). So their agreement doesn't bound the error, and a rate may be 10³ to 10⁴ times too high at 25 °C, though tunnelling would raise the true one. Their energies of reaction were 0.03 to 0.05 eV off (4 to 8%). At 26 bonds in films, none of them a sulphide or selenide, our second DFT code agreed in r²SCAN+rVV10 to about 0.01 eV (1 to 2%). So did a 2×2×2 mesh, but for In₂O₃ and silicon's Si–Si, where it was 0.05 to 0.08 eV higher (3 to 13%). The search can miss the molecule's lowest pose near a bond, which leaves a barrier too low. The rest is by the learned potential. In a cell twice as wide, tops moved by 0.05 eV on average (3%) and products by 0.08 eV (13%), mostly down. The choice of random bonds leaves a typical value unsure by about 0.2 eV (11% of a top, and 27% of an energy of reaction), and a lowest value depends on these cells' few most strained bonds. In eight cases of silicon's compounds with no metal, a search with twice the effort moved no lowest or median top or energy of reaction by over 0.07 eV (7% of their mean size).", "definitions": "The molecule H–Y splits across one of the film's bonds M–X, to give M–Y and X–H. Here M is Si, X is F, and Y is the molecule's Br. Energies over the free gas include the strain of making room in a cell of fixed volume, which a surface would spare, and which can outweigh the bonds' own energies in a dense film or for a large molecule. The molecule reacts alone, inside the film. A second molecule, a surface, a charge or a radical can lower the barrier greatly. Other reactions, as where H goes to an atom that isn't bonded to M, weren't searched, and may be easier or end lower. These products too may lie lower once they have moved further apart. The top is the path's highest saddle, and the barrier counts from the lowest minimum found before it, which is usually the intact molecule near the bond or bound to M. Its way through the film to that minimum isn't included, and may be the slower step. The potential also proposed other forms of the molecule and of the products near the path's two ends, and the ways between those and the path weren't followed. The energy of reaction is that of the products' lowest form found, with the molecule that leaves taken to the gas. Where the film relaxed lower once the gas was taken away, energies count from that. Rates are for one bond, by harmonic transition-state theory, with no tunnelling or back reaction. Only the molecule, M, X and X's own H vibrate, none more softly than 60 cm⁻¹. A prefactor goes with the barrier as given, and so holds the zero-point term. The rate at 1 bar is the rate once there times the chance that a molecule is there, in equilibrium with an ideal gas, and free energies have each gas at 1 bar. The film needn't last at these temperatures.", "search": "The cells have 40 such bonds. The potential searched 40 at random. At the random ones it found a saddle at 39 and products that didn't last at 1. Those counts aren't DFT's.", "summary_eV": {"the lowest top over the free gas": {"r²SCAN+rVV10": 1.39, "r²SCAN": 1.66, "rev-vdW-DF2": 1.3, "PBE0-D3(BJ)": 1.43}, "the barrier at the bond with the lowest top": {"r²SCAN+rVV10": 1.81, "r²SCAN": 1.85, "rev-vdW-DF2": 1.71, "PBE0-D3(BJ)": 1.89}, "the lowest energy of reaction": {"r²SCAN+rVV10": 0.49, "r²SCAN": 0.63, "rev-vdW-DF2": 0.39, "PBE0-D3(BJ)": 0.33}, "a typical top over the free gas": {"r²SCAN+rVV10": 1.62, "r²SCAN": 1.95, "rev-vdW-DF2": 1.58, "PBE0-D3(BJ)": 1.69, "note": "It's over 3 bonds."}, "a typical barrier": {"r²SCAN+rVV10": 1.94, "r²SCAN": 1.97, "rev-vdW-DF2": 1.85, "PBE0-D3(BJ)": 2.0, "note": "It's over 3 bonds."}, "a typical energy of reaction": {"r²SCAN+rVV10": 0.78, "r²SCAN": 0.96, "rev-vdW-DF2": 0.7, "PBE0-D3(BJ)": 0.63, "note": "It's over 3 bonds."}}, "methods_agree_on": {"the sign of the lowest energy of reaction": true, "the sign of a typical energy of reaction": true, "the order of the bonds' tops": true, "the order of their energies of reaction": true}, "bonds": [{"cell": 2, "atoms_M_and_X": [26, 39], "chosen_for": "being typical", "outcome": "The path has one saddle.", "over_the_free_gas_and_the_bare_film_eV": {"before the top": {"r²SCAN+rVV10": -0.15, "r²SCAN": 0.17, "rev-vdW-DF2": -0.08, "PBE0-D3(BJ)": -0.11}, "top": {"r²SCAN+rVV10": 1.61, "r²SCAN": 1.94, "rev-vdW-DF2": 1.58, "PBE0-D3(BJ)": 1.67}, "products": {"r²SCAN+rVV10": 0.75, "r²SCAN": 0.93, "rev-vdW-DF2": 0.72, "PBE0-D3(BJ)": 0.59}}, "barrier_eV": {"r²SCAN+rVV10": 1.76, "r²SCAN": 1.77, "rev-vdW-DF2": 1.67, "PBE0-D3(BJ)": 1.78}, "r²SCAN+rVV10": {"zero-point_energies_to_add_eV": {"before the top": 0.04, "top": 0.0, "products": 0.04}, "top's_imaginary_wavenumber_with_the_rest_of_the_film_held_per_cm": 317, "bare_film": {"M's_neighbours_Å": "F 1.58, O 1.60, O 1.60, O 1.63", "X's_neighbours_Å": "Si 1.58", "distances_Å": {"M–X": 1.58}, "Bader_charges": {"M": 3.27, "X": -0.84}, "gap_at_Γ_eV": {"r²SCAN+rVV10": 6.42, "PBE0-D3(BJ)": 8.45}}, "before the top": {"distances_Å": {"M–X": 1.59, "M–Y": 4.12, "Y–H": 1.43, "X–H": 1.97}, "Bader_charges": {"M": 3.27, "X": -0.85, "Y": -0.15, "H": 0.19}, "Y's_neighbours_Å": "H 1.43", "gap_at_Γ_eV": {"r²SCAN+rVV10": 5.38, "PBE0-D3(BJ)": 7.08}}, "top": {"distances_Å": {"M–X": 1.83, "M–Y": 2.65, "Y–H": 1.69, "X–H": 1.15}, "Bader_charges": {"M": 3.18, "X": -0.79, "Y": -0.5, "H": 0.56}, "gap_at_Γ_eV": {"r²SCAN+rVV10": 5.48, "PBE0-D3(BJ)": 7.17}}, "products": {"distances_Å": {"M–Y": 2.18}, "Bader_charges": {"M": 3.15, "Y": -0.68}, "Y's_neighbours_Å": "Si 2.18", "gap_at_Γ_eV": {"r²SCAN+rVV10": 5.79, "PBE0-D3(BJ)": 7.49}}, "atoms_about_M_at_the_top_Å": "Si(M) 0.00 0.00 0.00; O 1.11 -0.83 -0.81; O 0.82 0.81 1.13; O -0.98 -0.97 0.88; F(X) -1.14 -0.09 -1.42; H(H) -1.16 1.04 -1.63; Br(Y) -0.47 2.43 -0.95; Si -2.52 -0.74 1.31; Si 2.11 -2.03 -0.40; O -2.94 0.60 0.54; F -0.40 -0.82 -3.93; O -1.92 2.06 -4.11", "rates": {"25 °C": {"log10_prefactor_per_s": 12.5, "log10_rate_once_there_per_s": -17.2, "log10_rate_at_1_bar_per_s": -22.3, "its_range_over_the_methods": [-27.9, -21.8], "free_energy_of_reaction_eV": 0.83}, "400 °C": {"log10_prefactor_per_s": 12.0, "log10_rate_once_there_per_s": -1.2, "log10_rate_at_1_bar_per_s": -7.1, "its_range_over_the_methods": [-9.5, -6.9], "free_energy_of_reaction_eV": 0.84}, "900 °C": {"log10_prefactor_per_s": 11.9, "log10_rate_once_there_per_s": 4.3, "log10_rate_at_1_bar_per_s": -1.7, "its_range_over_the_methods": [-3.1, -1.6], "free_energy_of_reaction_eV": 0.85}}}}, {"cell": 2, "atoms_M_and_X": [29, 42], "chosen_for": "being typical", "outcome": "The path has one saddle.", "over_the_free_gas_and_the_bare_film_eV": {"before the top": {"r²SCAN+rVV10": -0.41, "r²SCAN": -0.1, "rev-vdW-DF2": -0.36, "PBE0-D3(BJ)": -0.39}, "top": {"r²SCAN+rVV10": 1.63, "r²SCAN": 1.97, "rev-vdW-DF2": 1.6, "PBE0-D3(BJ)": 1.71}, "products": {"r²SCAN+rVV10": 0.78, "r²SCAN": 0.96, "rev-vdW-DF2": 0.7, "PBE0-D3(BJ)": 0.63}}, "barrier_eV": {"r²SCAN+rVV10": 2.04, "r²SCAN": 2.06, "rev-vdW-DF2": 1.96, "PBE0-D3(BJ)": 2.1}, "r²SCAN+rVV10": {"zero-point_energies_to_add_eV": {"before the top": 0.03, "top": -0.01, "products": 0.04}, "top's_imaginary_wavenumber_with_the_rest_of_the_film_held_per_cm": 418, "bare_film": {"M's_neighbours_Å": "F 1.57, O 1.60, O 1.62, O 1.62", "X's_neighbours_Å": "Si 1.57", "distances_Å": {"M–X": 1.57}, "Bader_charges": {"M": 3.28, "X": -0.84}, "gap_at_Γ_eV": {"r²SCAN+rVV10": 6.42, "PBE0-D3(BJ)": 8.45}}, "before the top": {"distances_Å": {"M–X": 1.58, "M–Y": 5.26, "Y–H": 1.43, "X–H": 2.66}, "Bader_charges": {"M": 3.28, "X": -0.84, "Y": -0.13, "H": 0.17}, "Y's_neighbours_Å": "H 1.43", "gap_at_Γ_eV": {"r²SCAN+rVV10": 5.45, "PBE0-D3(BJ)": 7.14}}, "top": {"distances_Å": {"M–X": 1.83, "M–Y": 2.55, "Y–H": 1.64, "X–H": 1.2}, "Bader_charges": {"M": 3.18, "X": -0.79, "Y": -0.46, "H": 0.52}, "gap_at_Γ_eV": {"r²SCAN+rVV10": 5.71, "PBE0-D3(BJ)": 7.42}}, "products": {"distances_Å": {"M–Y": 2.17}, "Bader_charges": {"M": 3.15, "Y": -0.67}, "Y's_neighbours_Å": "Si 2.17", "gap_at_Γ_eV": {"r²SCAN+rVV10": 5.71, "PBE0-D3(BJ)": 7.42}}, "atoms_about_M_at_the_top_Å": "Si(M) 0.00 0.00 0.00; O -1.50 -0.08 0.56; O 0.97 -1.21 0.47; O 0.73 1.25 0.78; F(X) -0.35 -0.99 -1.50; H(H) -0.40 -0.01 -2.21; Br(Y) -0.14 1.59 -1.99; Si 0.27 2.19 2.02; F 1.62 -0.30 -3.50; O -3.17 -0.33 -2.30; O -1.70 -1.02 -4.38", "rates": {"25 °C": {"log10_prefactor_per_s": 12.4, "log10_rate_once_there_per_s": -22.1, "log10_rate_at_1_bar_per_s": -22.5, "its_range_over_the_methods": [-28.0, -21.9], "free_energy_of_reaction_eV": 0.86}, "400 °C": {"log10_prefactor_per_s": 11.8, "log10_rate_once_there_per_s": -3.5, "log10_rate_at_1_bar_per_s": -7.0, "its_range_over_the_methods": [-9.6, -6.9], "free_energy_of_reaction_eV": 0.87}, "900 °C": {"log10_prefactor_per_s": 11.6, "log10_rate_once_there_per_s": 2.9, "log10_rate_at_1_bar_per_s": -1.7, "its_range_over_the_methods": [-3.1, -1.6], "free_energy_of_reaction_eV": 0.89}}}}, {"cell": 3, "atoms_M_and_X": [18, 44], "chosen_for": "being typical", "outcome": "The path has one saddle.", "over_the_free_gas_and_the_bare_film_eV": {"before the top": {"r²SCAN+rVV10": -0.41, "r²SCAN": -0.13, "rev-vdW-DF2": -0.37, "PBE0-D3(BJ)": -0.41}, "top": {"r²SCAN+rVV10": 1.62, "r²SCAN": 1.94, "rev-vdW-DF2": 1.55, "PBE0-D3(BJ)": 1.7}, "products": {"r²SCAN+rVV10": 0.81, "r²SCAN": 0.99, "rev-vdW-DF2": 0.68, "PBE0-D3(BJ)": 0.68}}, "barrier_eV": {"r²SCAN+rVV10": 2.04, "r²SCAN": 2.07, "rev-vdW-DF2": 1.92, "PBE0-D3(BJ)": 2.11}, "r²SCAN+rVV10": {"zero-point_energies_to_add_eV": {"before the top": 0.03, "top": 0.0, "products": 0.04}, "top's_imaginary_wavenumber_with_the_rest_of_the_film_held_per_cm": 302, "bare_film": {"M's_neighbours_Å": "F 1.58, O 1.60, O 1.62, O 1.62", "X's_neighbours_Å": "Si 1.58", "distances_Å": {"M–X": 1.58}, "Bader_charges": {"M": 3.28, "X": -0.84}, "gap_at_Γ_eV": {"r²SCAN+rVV10": 6.39, "PBE0-D3(BJ)": 8.41}}, "before the top": {"distances_Å": {"M–X": 1.58, "M–Y": 4.17, "Y–H": 1.42, "X–H": 2.58}, "Bader_charges": {"M": 3.28, "X": -0.85, "Y": -0.12, "H": 0.15}, "Y's_neighbours_Å": "H 1.42", "gap_at_Γ_eV": {"r²SCAN+rVV10": 5.5, "PBE0-D3(BJ)": 7.18}}, "top": {"distances_Å": {"M–X": 1.83, "M–Y": 2.6, "Y–H": 1.71, "X–H": 1.13}, "Bader_charges": {"M": 3.17, "X": -0.79, "Y": -0.52, "H": 0.57}, "gap_at_Γ_eV": {"r²SCAN+rVV10": 5.67, "PBE0-D3(BJ)": 7.37}}, "products": {"distances_Å": {"M–Y": 2.18}, "Bader_charges": {"M": 3.15, "Y": -0.69}, "Y's_neighbours_Å": "Si 2.18", "gap_at_Γ_eV": {"r²SCAN+rVV10": 5.78, "PBE0-D3(BJ)": 7.49}}, "atoms_about_M_at_the_top_Å": "Si(M) 0.00 0.00 0.00; O 0.33 -0.07 1.58; O -0.88 -1.25 -0.55; O -0.97 1.31 -0.06; F(X) 1.61 -0.83 -0.29; H(H) 1.85 -0.23 -1.22; Br(Y) 1.15 1.08 -2.07; O 0.54 -2.49 -2.37; O 4.02 -0.90 0.90; O 4.36 -0.07 -1.64", "rates": {"25 °C": {"log10_prefactor_per_s": 12.0, "log10_rate_once_there_per_s": -22.4, "log10_rate_at_1_bar_per_s": -22.7, "its_range_over_the_methods": [-27.8, -21.3], "free_energy_of_reaction_eV": 0.88}, "400 °C": {"log10_prefactor_per_s": 11.5, "log10_rate_once_there_per_s": -3.7, "log10_rate_at_1_bar_per_s": -7.1, "its_range_over_the_methods": [-9.5, -6.6], "free_energy_of_reaction_eV": 0.89}, "900 °C": {"log10_prefactor_per_s": 11.4, "log10_rate_once_there_per_s": 2.6, "log10_rate_at_1_bar_per_s": -1.7, "its_range_over_the_methods": [-3.1, -1.4], "free_energy_of_reaction_eV": 0.89}}}}, {"cell": 3, "atoms_M_and_X": [27, 42], "chosen_for": "a low top", "outcome": "The path has one saddle. The barrier counts from another minimum of the molecule's, which lies 0.05 eV under the path's start.", "over_the_free_gas_and_the_bare_film_eV": {"before the top": {"r²SCAN+rVV10": -0.26, "r²SCAN": 0.06, "rev-vdW-DF2": -0.19, "PBE0-D3(BJ)": -0.22}, "top": {"r²SCAN+rVV10": 1.4, "r²SCAN": 1.72, "rev-vdW-DF2": 1.3, "PBE0-D3(BJ)": 1.45}, "products": {"r²SCAN+rVV10": 0.6, "r²SCAN": 0.77, "rev-vdW-DF2": 0.47, "PBE0-D3(BJ)": 0.42}}, "barrier_eV": {"r²SCAN+rVV10": 1.66, "r²SCAN": 1.66, "rev-vdW-DF2": 1.49, "PBE0-D3(BJ)": 1.67}, "r²SCAN+rVV10": {"zero-point_energies_to_add_eV": {"before the top": 0.04, "top": 0.02, "products": 0.04}, "top's_imaginary_wavenumber_with_the_rest_of_the_film_held_per_cm": 191, "bare_film": {"M's_neighbours_Å": "F 1.59, O 1.59, O 1.61, O 1.62", "X's_neighbours_Å": "Si 1.59", "distances_Å": {"M–X": 1.59}, "Bader_charges": {"M": 3.28, "X": -0.85}, "gap_at_Γ_eV": {"r²SCAN+rVV10": 6.39, "PBE0-D3(BJ)": 8.41}}, "before the top": {"distances_Å": {"M–X": 1.58, "M–Y": 3.86, "Y–H": 1.43, "X–H": 3.35}, "Bader_charges": {"M": 3.28, "X": -0.86, "Y": -0.1, "H": 0.14}, "Y's_neighbours_Å": "H 1.43", "gap_at_Γ_eV": {"r²SCAN+rVV10": 5.5, "PBE0-D3(BJ)": 7.2}}, "top": {"distances_Å": {"M–X": 1.88, "M–Y": 2.62, "Y–H": 1.78, "X–H": 1.08}, "Bader_charges": {"M": 3.16, "X": -0.8, "Y": -0.55, "H": 0.63}, "gap_at_Γ_eV": {"r²SCAN+rVV10": 5.5, "PBE0-D3(BJ)": 7.15}}, "products": {"distances_Å": {"M–Y": 2.19}, "Bader_charges": {"M": 3.14, "Y": -0.69}, "Y's_neighbours_Å": "Si 2.19", "gap_at_Γ_eV": {"r²SCAN+rVV10": 6.02, "PBE0-D3(BJ)": 7.72}}, "atoms_about_M_at_the_top_Å": "Si(M) 0.00 0.00 0.00; O -0.72 -0.40 1.37; O -0.14 -1.25 -1.03; O 1.61 0.10 0.24; F(X) 0.03 1.86 0.29; H(H) -0.86 2.08 -0.27; Br(Y) -2.00 1.13 -1.25; Si 2.72 -0.99 0.69; F 0.46 2.22 3.17; O 2.51 3.05 -0.36; O 0.55 3.91 -1.84", "rates": {"25 °C": {"log10_prefactor_per_s": 12.2, "log10_rate_once_there_per_s": -15.8, "log10_rate_at_1_bar_per_s": -19.0, "its_range_over_the_methods": [-24.5, -17.3], "free_energy_of_reaction_eV": 0.67}, "400 °C": {"log10_prefactor_per_s": 11.9, "log10_rate_once_there_per_s": -0.5, "log10_rate_at_1_bar_per_s": -5.6, "its_range_over_the_methods": [-8.0, -4.8], "free_energy_of_reaction_eV": 0.68}, "900 °C": {"log10_prefactor_per_s": 11.8, "log10_rate_once_there_per_s": 4.7, "log10_rate_at_1_bar_per_s": -0.9, "its_range_over_the_methods": [-2.3, -0.4], "free_energy_of_reaction_eV": 0.68}}}}, {"cell": 5, "atoms_M_and_X": [26, 43], "chosen_for": "low products", "outcome": "The path has one saddle.", "over_the_free_gas_and_the_bare_film_eV": {"before the top": {"r²SCAN+rVV10": -0.41, "r²SCAN": -0.18, "rev-vdW-DF2": -0.4, "PBE0-D3(BJ)": -0.44}, "top": {"r²SCAN+rVV10": 1.48, "r²SCAN": 1.76, "rev-vdW-DF2": 1.34, "PBE0-D3(BJ)": 1.56}, "products": {"r²SCAN+rVV10": 0.49, "r²SCAN": 0.63, "rev-vdW-DF2": 0.39, "PBE0-D3(BJ)": 0.33}}, "barrier_eV": {"r²SCAN+rVV10": 1.89, "r²SCAN": 1.94, "rev-vdW-DF2": 1.74, "PBE0-D3(BJ)": 2.0}, "r²SCAN+rVV10": {"zero-point_energies_to_add_eV": {"before the top": 0.03, "top": -0.02, "products": 0.04}, "top's_imaginary_wavenumber_with_the_rest_of_the_film_held_per_cm": 437, "bare_film": {"M's_neighbours_Å": "F 1.58, O 1.60, O 1.61, O 1.61", "X's_neighbours_Å": "Si 1.58", "distances_Å": {"M–X": 1.58}, "Bader_charges": {"M": 3.28, "X": -0.84}, "gap_at_Γ_eV": {"r²SCAN+rVV10": 6.46, "PBE0-D3(BJ)": 8.45}}, "before the top": {"distances_Å": {"M–X": 1.58, "M–Y": 5.0, "Y–H": 1.43, "X–H": 2.14}, "Bader_charges": {"M": 3.28, "X": -0.84, "Y": -0.15, "H": 0.17}, "Y's_neighbours_Å": "H 1.43", "gap_at_Γ_eV": {"r²SCAN+rVV10": 5.4, "PBE0-D3(BJ)": 7.06}}, "top": {"distances_Å": {"M–X": 1.81, "M–Y": 2.6, "Y–H": 1.6, "X–H": 1.25}, "Bader_charges": {"M": 3.18, "X": -0.8, "Y": -0.43, "H": 0.48}, "gap_at_Γ_eV": {"r²SCAN+rVV10": 6.06, "PBE0-D3(BJ)": 7.71}}, "products": {"distances_Å": {"M–Y": 2.18}, "Bader_charges": {"M": 3.16, "Y": -0.69}, "Y's_neighbours_Å": "Si 2.18", "gap_at_Γ_eV": {"r²SCAN+rVV10": 5.99, "PBE0-D3(BJ)": 7.66}}, "atoms_about_M_at_the_top_Å": "Si(M) 0.00 0.00 0.00; O -1.42 0.73 -0.26; O 1.04 0.00 -1.24; O -0.49 -1.56 0.09; F(X) 0.64 1.56 0.65; H(H) 1.21 1.03 1.63; Br(Y) 1.24 -0.45 2.24; F 3.17 1.40 -0.75", "rates": {"25 °C": {"log10_prefactor_per_s": 12.4, "log10_rate_once_there_per_s": -19.5, "log10_rate_at_1_bar_per_s": -19.9, "its_range_over_the_methods": [-24.3, -17.4], "free_energy_of_reaction_eV": 0.55}, "400 °C": {"log10_prefactor_per_s": 11.8, "log10_rate_once_there_per_s": -2.3, "log10_rate_at_1_bar_per_s": -5.7, "its_range_over_the_methods": [-7.8, -4.7], "free_energy_of_reaction_eV": 0.55}, "900 °C": {"log10_prefactor_per_s": 11.7, "log10_rate_once_there_per_s": 3.5, "log10_rate_at_1_bar_per_s": -0.8, "its_range_over_the_methods": [-2.0, -0.2], "free_energy_of_reaction_eV": 0.54}}}}, {"cell": 5, "atoms_M_and_X": [34, 41], "chosen_for": "a low top", "outcome": "The path has one saddle. The barrier counts from another minimum of the molecule's, which lies 0.06 eV under the path's start.", "over_the_free_gas_and_the_bare_film_eV": {"before the top": {"r²SCAN+rVV10": -0.43, "r²SCAN": -0.19, "rev-vdW-DF2": -0.41, "PBE0-D3(BJ)": -0.46}, "top": {"r²SCAN+rVV10": 1.39, "r²SCAN": 1.66, "rev-vdW-DF2": 1.3, "PBE0-D3(BJ)": 1.43}, "products": {"r²SCAN+rVV10": 0.52, "r²SCAN": 0.66, "rev-vdW-DF2": 0.44, "PBE0-D3(BJ)": 0.37}}, "barrier_eV": {"r²SCAN+rVV10": 1.81, "r²SCAN": 1.85, "rev-vdW-DF2": 1.71, "PBE0-D3(BJ)": 1.89}, "r²SCAN+rVV10": {"zero-point_energies_to_add_eV": {"before the top": 0.03, "top": 0.01, "products": 0.04}, "top's_imaginary_wavenumber_with_the_rest_of_the_film_held_per_cm": 243, "bare_film": {"M's_neighbours_Å": "F 1.58, O 1.61, O 1.61, O 1.61", "X's_neighbours_Å": "Si 1.58", "distances_Å": {"M–X": 1.58}, "Bader_charges": {"M": 3.28, "X": -0.84}, "gap_at_Γ_eV": {"r²SCAN+rVV10": 6.46, "PBE0-D3(BJ)": 8.45}}, "before the top": {"distances_Å": {"M–X": 1.58, "M–Y": 5.12, "Y–H": 1.43, "X–H": 2.32}, "Bader_charges": {"M": 3.28, "X": -0.84, "Y": -0.13, "H": 0.16}, "Y's_neighbours_Å": "H 1.43", "gap_at_Γ_eV": {"r²SCAN+rVV10": 5.39, "PBE0-D3(BJ)": 7.05}}, "top": {"distances_Å": {"M–X": 1.86, "M–Y": 2.59, "Y–H": 1.76, "X–H": 1.1}, "Bader_charges": {"M": 3.17, "X": -0.79, "Y": -0.55, "H": 0.61}, "gap_at_Γ_eV": {"r²SCAN+rVV10": 5.6, "PBE0-D3(BJ)": 7.25}}, "products": {"distances_Å": {"M–Y": 2.18}, "Bader_charges": {"M": 3.15, "Y": -0.69}, "Y's_neighbours_Å": "Si 2.18", "gap_at_Γ_eV": {"r²SCAN+rVV10": 5.89, "PBE0-D3(BJ)": 7.56}}, "atoms_about_M_at_the_top_Å": "Si(M) 0.00 0.00 0.00; O 1.08 -1.17 0.20; O 0.68 1.48 0.02; O -0.91 0.13 1.35; F(X) 0.11 0.05 -1.86; H(H) -0.74 -0.63 -2.01; Br(Y) -1.95 -1.39 -0.99; Si -2.11 1.13 1.69; Si 2.45 -1.32 1.04", "rates": {"25 °C": {"log10_prefactor_per_s": 12.1, "log10_rate_once_there_per_s": -18.5, "log10_rate_at_1_bar_per_s": -18.8, "its_range_over_the_methods": [-23.1, -17.2], "free_energy_of_reaction_eV": 0.59}, "400 °C": {"log10_prefactor_per_s": 11.8, "log10_rate_once_there_per_s": -1.8, "log10_rate_at_1_bar_per_s": -5.3, "its_range_over_the_methods": [-7.3, -4.6], "free_energy_of_reaction_eV": 0.59}, "900 °C": {"log10_prefactor_per_s": 11.6, "log10_rate_once_there_per_s": 3.8, "log10_rate_at_1_bar_per_s": -0.6, "its_range_over_the_methods": [-1.8, -0.2], "free_energy_of_reaction_eV": 0.59}}}}], "run_times": ["r²SCAN+rVV10 relaxation of the film alone, in VASP, 5 runs (112 atoms): 262 to 528 s each on 16 vCPUs (AMD EPYC).", "a search for the reaction's paths with the learned potential PET-MAD and D3(BJ), 5 runs (114 atoms): 964 to 1,457 s each on 8 vCPUs (AMD EPYC, Intel Xeon).", "r²SCAN+rVV10 search for the saddle and its two sides, in VASP, with the learned potential PET-MAD choosing the steps, 6 runs (114 atoms): 1,520 to 2,574 s each on 16 vCPUs (AMD EPYC, Intel Xeon).", "r²SCAN+rVV10 relaxation of the products, in VASP, with the learned potential PET-MAD choosing the steps, 12 runs (112 atoms): 201 to 893 s each on 16 vCPUs (AMD EPYC, Intel Xeon).", "single points in r²SCAN+rVV10, then rev-vdW-DF2, then r²SCAN, then PBE0-D3(BJ), in VASP, 23 runs (2 to 114 atoms): 238 to 2,338 s each on 16 vCPUs (AMD EPYC, Intel Xeon).", "r²SCAN+rVV10 vibrations of the reacting atoms, by finite differences, in VASP, 24 runs (112 to 114 atoms): 536 to 1,903 s each on 16 vCPUs (AMD EPYC, Intel Xeon).", "r²SCAN+rVV10 single points with no spin, opposed spins and as a triplet, in VASP, 12 runs (112 to 114 atoms): 497 to 2,253 s each on 16 vCPUs (AMD EPYC, Intel Xeon).", "r²SCAN+rVV10 relaxation of the film once the gas is taken out, in VASP, with the learned potential PET-MAD choosing the steps, 6 runs (112 atoms): 271 to 436 s each on 16 vCPUs (AMD EPYC, Intel Xeon).", "r²SCAN+rVV10 relaxation and vibrations of the free gas, in VASP, 2 runs (2 atoms): 341 to 370 s each on 16 vCPUs (AMD EPYC, Intel Xeon)."]}